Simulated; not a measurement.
{"formula": "Cd8Te7Se", "space_group": "F-43m", "property": "point defect", "of": {"defect": "Se on Cd's site", "site": ["Cd", "16e", 0.1254, 0.1254, 0.1254]}, "method": {"name": "HSE06 supercell at one k-point, with the atoms relaxed from where r²SCAN+rVV10 left them after a search in PBEsol, and corrected for its size, with r²SCAN+rVV10's changes of energy in a larger supercell of 128 atoms", "program": "VASP 6.6.1, with our DFT code for the band gap and the permittivities, and pydefect 0.10.1 for the correction", "known_error": "This sort of defect wasn't checked systematically, but donors' levels deeper than 0.1 eV were 0.3 eV from measured ones on average, and anion vacancies' 0.5 eV; those tests had no larger supercell and no relaxation in the hybrid."}, "notes": ["The remaining notes are on the crystal's structure and ground state.", "Without spin–orbit coupling, a narrow gap in r²SCAN+rVV10 of a compound of Sb, Te, Hg or Tl can be too wide as well as too narrow.", "With spin–orbit coupling a gap in r²SCAN+rVV10 is usually too narrow, so it needn't be nearer the real one than the gap without."], "caution": "Some of these results are doubtful; see the notes after them.", "values": {"host_band_gap_eV": 1.4, "stable_charges": [2, 1, 0], "further_charges_may_be_stable": true, "transition_levels": [{"charges": "+2/+1", "above_valence_band_eV": 0.12, "below_conduction_band_eV": 1.28}, {"charges": "+1/0", "above_valence_band_eV": 0.29, "below_conduction_band_eV": 1.12}], "capture_of_a_carrier": {"charge_before": 1, "captures": "electron", "zero_phonon_line_eV": 1.12, "relaxation_energy_eV": 0.49, "mean_phonon_energy_meV": 17, "huang_rhys_factor": 29.1, "classical_barrier_to_nonradiative_capture_eV": 0.2, "emission_peak_if_radiative_eV": 0.63, "emission_width_at_300_K_eV": 0.38}}, "structure": {"cell": {"a": 12.931}, "sites": [["Cd", "16e", 0.1254, 0.1254, 0.1254], ["Cd", "16e", 0.6201, 0.6201, 0.6201], ["Te", "4a", 0, 0, 0], ["Te", "24g", 0.5011, 0.25, 0.25], ["Se", "4b", 0.5, 0.5, 0.5]], "relaxed_in": "r²SCAN+rVV10", "starting_structure": "an ordered model of a disordered alloy, made by putting other elements into a structure from the Materials Project or the Crystallography Open Database and relaxing it with the learned potential PET-OMat"}, "ground_state": {"method": "r²SCAN+rVV10", "program": "our DFT code", "energy_above_hull_meV_per_atom": 7, "magnetic_order": "none"}, "notes_on_the_results": {"notes": ["Charges from +4 to 0 were calculated, in a supercell of 64 atoms whose images lie 12.9 Å apart. There, at one mean-value k-point, away from Γ, VASP relaxed 44 defect structures with PBEsol, and then, with r²SCAN+rVV10, the best at each charge that the defect held. A relaxation stops, often at its first step in the second functional, once it is predicted to gain under 4 meV more in the first or 8 meV in the second, and that gain is counted. One that runs out of steps may have up to 50 meV left. The size correction (after Kumagai and Oba) uses a static permittivity of 10.5. Each of two sites of Cd had its own search through the charges. The numbers here are for the site Cd1, on which the defect costs least in r²SCAN+rVV10, to within 0.05 eV, at a charge of 0.", "VASP then relaxed the perfect cell and three of the defect's structures in HSE06, on the same lattice but without dispersion forces. The perfect cell's atoms moved by up to 0.01 Å, which gained 0.00 eV, and the defect's structures were given the same moves beforehand. The valence-band top is the perfect cell's highest level, moved by r²SCAN's step from its k-point to the true top. The gap of 1.40 eV is HSE06's by our DFT code on r²SCAN's structure, plus the 0.01 eV by which relaxing widened it at the cell's k-point. These values leave out spin–orbit coupling, which narrows the ground state's gap by 0.25 eV.", "With r²SCAN+rVV10, VASP also relaxed the states that are stable or nearly so in a larger supercell, of 128 atoms whose images lie 18.3 Å apart, and corrected them likewise. That changed their energies by +0.06 eV at +2, +0.10 eV at +1 and +0.08 eV at 0. HSE06 wasn't run in that cell, and its energies at those charges are given the same changes.", "As the Fermi level rises through the gap, the defect's charge goes from +2 to +1, then 0. (+2/+1) lies 0.12 eV above the valence-band top and 1.28 eV below the conduction-band bottom. (+1/0) lies 0.29 eV above the valence-band top and 1.12 eV below the conduction-band bottom. No negative state was found to be stable in the gap.", "Counting from the valence-band top, the study from r²SCAN+rVV10's energies, in HSE06's gap of 1.39 eV on r²SCAN's structure, has (+2/+1) at 0.09 eV; (+1/0) at 0.30 eV.", "At a charge of +2, it has 4 Te at 2.67 to 2.79 Å, where Cd had 4 Te at 2.81 Å. At a charge of +1, with one unpaired electron and 86% of the atoms' spin on one Te and one Se, it has 4 Te at 2.73 to 3.22 Å, where Cd had 4 Te at 2.81 Å, and lies 0.6 Å off the site. At a charge of 0, it has 3 Te at 2.72 Å, where Cd had 4 Te at 2.81 Å (of which 1 Te is now 3.57 Å away), and lies 1.0 Å off the site.", "The defect's own relaxation in HSE06 gained 0.02 eV at +2, 0.01 eV at +1 and 0.01 eV at 0.", "At a charge of +1 the defect can capture an electron from the conduction-band bottom, which frees 1.12 eV. The atoms then move, by 5.8 amu^½ Å in mass-weighted distance, and give 0.49 eV to phonons, so the emission peaks at 0.63 eV. Of that relaxation, 0.06 eV is the correction for the cell's size, mostly for the ions' polarisation beyond it. The motion and its forces are only those within the cell. By the forces that set off that motion, the phonons' mean energy is 17 meV, and so the Huang–Rhys factor is 29. That makes the band 0.21 eV wide at half its height in the cold, and 0.38 eV at 300 K. The two states' parabolas cross 0.20 eV up, which is the classical barrier to capture without light. Any error in HSE06's gap passes into these energies. Stiff modes rule the phonons' mean energy, so the Huang–Rhys factor is a lower bound. In our one test, HSE06 put the emission of C in GaN 0.6 eV too low.", "No run was made at a negative charge, since the search stops where PBEsol shows no level of the defect's own for more electrons, so such a state isn't ruled out. That near the valence-band top, and at so high a charge, (+2/+1) may not lie in the gap at all, given the error of the correction for the cell's size.", "The levels on the other site are only for information, and are from r²SCAN+rVV10's energies in the first supercell, counted from HSE06's valence-band top. On Cd2 it costs 0.05 eV less in mid-gap, and has (+1/0) at 0.11 eV; (0/−2) at 1.10 eV.", "Places off the site weren't searched at a charge of +4, and so small an ion may lie lower at one. Only the nearest neighbours are listed, so longer bonds may be left out. An element's sites are numbered in the order in which the structure lists them.", "The charge +1 is stable by only 0.08 eV, which is within this method's error, so it may not be stable at all.", "The remaining notes are on the crystal's structure and ground state.", "The ground state's band edges weren't searched for again with spin–orbit coupling, so its gap with that may be too wide."]}, "run_times": {"this_property": ["Our DFT code, r²SCAN single point, 2 runs (16 atoms): 13 s (16 k-points) and 24 s (4×4×4 k-mesh) on 4 vCPUs (AMD EPYC).", "Our DFT code, r²SCAN single point with band energies, 3 runs (16 atoms): from 15 s (16 k-points, bands at 2 k-points) to 37 s (16 k-points, bands at 22 k-points) on 4 vCPUs (AMD EPYC), summing to 67 s.", "Our DFT code, HSE06 single point with band energies (16 atoms, 3×3×3 k-mesh, bands at 1 k-point): 1.8 min on 16 vCPUs (AMD EPYC).", "Our DFT code, r²SCAN DFPT Γ-point phonons, permittivity and Born charges with their ground state (16 atoms, 4×4×4 k-mesh, 6×6×6 k-mesh for the density and further k-points of its own for the field's response): 3.1 min on 16 vCPUs (AMD EPYC).", "pydefect, finite-size charge corrections, 44 runs: 2 to 4 s each on 4 vCPUs, summing to 2.0 min.", "Its runs, timed or not, include those on the perfect crystal, and the semilocal search for the defect's structures."]}}